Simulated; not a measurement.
{"formula": "Na4MgTeO6", "space_group": "C2", "property": "doping limits", "method": {"name": "r²SCAN supercells of the charged native defects, at one k-point, corrected for their size, and set against HSE06's band edges", "program": "VASP 6.6.1, with our DFT code for the band edges and the permittivity, and pydefect 0.10.1 for the correction", "known_error": "Where two crystals' limits differed by 0.75 eV or more, the one with the lower value had reached the higher measured carrier density in 26 of 26 p-type pairs, mostly against three oxides, and 36 of 47 n-type ones, and in wide gaps the limits can be too hopeful by 0.7 eV or more."}, "notes": ["The limits are from vacancies of Na, Mg, Te and O; the vacancy of a whole TeO₆ ion; interstitial Na, Mg, Te and O; the antisites O on Na, O on Mg, O on Te, Na on O, Mg on O, Mg on Na, Te on O, Te on Na, Te on Mg, Na on Mg, Na on Te and Mg on Te. Of the sites of Na, only three were calculated. Net charges are in brackets, with any spin. With its electrons paired, each is taken at its usual charges, or, if it has none, at growing charges of both signs, up to one that is too great for it, and beyond 4 only as far as its ions' full charges lead. Unpaired electrons are tried where one of those states has a level for them. A listed state needn't be the defect's stable one anywhere in the gap, and at a high charge may include carriers that the host traps beside it. No molecular ion was calculated as an interstitial. The supercell has 96 atoms, and its images lie 10.9 Å apart. There, at one mean-value k-point, away from Γ, VASP relaxed 214 defect structures with PBEsol, and then, with r²SCAN, each defect's best at each charge that it held. A relaxation stops, often at its first step in the second functional, once it is predicted to gain under 4 meV more in the first or 8 meV in the second, and that gain is counted. One that runs out of steps may have up to 50 meV left. The size correction (after Kumagai and Oba) uses a static permittivity of 6.8 to 10.8 by axis.", "A limit is the Fermi level at which the first of these native defects costs nothing, and says nothing of whether a dopant dissolves or is shallow.", "The remaining notes are on the crystal's structure and ground state.", "The gap in r²SCAN is typically 20 to 30% too narrow, by our tests."], "caution": "Some of these results are doubtful; see the notes after them.", "structure": {"cell": {"a": 5.449, "b": 9.397, "c": 5.67, "beta": 109.25}, "sites": [["Na", "2a", 0, 0, 0], ["Na", "2a", 0, 0.3177, 0], ["Na", "2a", 0, 0.6637, 0], ["Na", "2b", 0, 0.1597, 0.5], ["Mg", "2b", 0, 0.8273, 0.5], ["Te", "2b", 0, 0.4927, 0.5], ["O", "4c", 0.2001, 0.6477, 0.7077], ["O", "4c", 0.225, 0.4811, 0.296], ["O", "4c", 0.2361, 0.351, 0.709]], "relaxed_in": "r²SCAN", "starting_structure": "a guess, made by putting other elements into another crystal's structure, and relaxing or resizing it with learned potentials"}, "values": {"host_band_gap_eV": 4.6, "p_type_limit_above_valence_band_eV": null, "n_type_limit_below_conduction_band_eV": 0.92, "growth_for_these_limits": "the best for each doping", "are_only_lower_bounds": true}, "ground_state": {"method": "r²SCAN", "program": "our DFT code", "energy_above_hull_meV_per_atom": 0, "magnetic_order": "none"}, "notes_on_the_results": {"notes": ["Aligned by the mean electrostatic potential, HSE06's valence-band top lies 0.86 eV below r²SCAN's, and its conduction-band bottom 0.27 eV above r²SCAN's, whose gap is 3.48 eV with the supercell's settings. These values leave out spin–orbit coupling, which hardly changes the ground state's gap. The chemical potentials are bounded by the crystal's competing phases, calculated in our DFT code with r²SCAN at 0 K, and by O₂ at 1000 K and 1 bar, with free energies from CODATA and the NIST-JANAF tables. Any lower form of its own formula is ignored.", "p-type limit: not settled, since a calculation gave no energy for Te on Mg (4+), which might pin first. The structures that did settle put it at 1.52 eV or more, counted from the valence-band top into the gap. With the Fermi level at that value, Mg on Na (+) costs nothing. This is with chemical potentials, counted from the elements at 0 K, of −1.69 eV for Na, −5.12 eV for Mg, −4.74 eV for Te and −1.10 eV for O, in equilibrium with O₂ gas at 1000 K and 1 bar, solid Na₄TeO₅ from the Materials Project and solid Na₆TeO₆ (structure by analogy). The limit depends on how stable solid Na₆TeO₆ really is, for which only a predicted structure was used.", "In that growth, with the Fermi level at the valence-band top, the formation energies, in the order in which the donors would pin it, are −1.52 eV for Mg on Na (+), −1.76 eV for the O vacancy (2+), −0.48 eV for interstitial Na (+), −1.18 eV for Na on O (3+), −1.61 eV for Te on Na (5+), −0.65 eV for Mg on O (4+), −0.27 eV for interstitial Mg (2+), −0.29 eV for Te on Na (4+, spin 1/2), −0.31 eV for the TeO₆ vacancy (6+), 0.14 eV for the TeO₆ vacancy (5+, spin 1/2), 0.11 eV for Mg on O (3+, spin 1/2), 0.38 eV for Te on Na (3+), 0.28 eV for Na on O (2+, spin 1/2), 0.84 eV for Te on O (6+), 0.20 eV for the O vacancy (+, spin 1/2), 1.71 eV for Te on O (5+, spin 1/2), 0.81 eV for Te on Mg (2+), 2.18 eV for interstitial Te (4+), 3.90 eV for interstitial Te (6+), 3.21 eV for Te on O (4+), 2.88 eV for O on Na (3+), 2.27 eV for Mg on O (2+), 2.57 eV for Te on Na (2+, spin 1/2), 2.60 eV for O on Na (2+, spin 1/2), 5.45 eV for O on Te (4+), 4.14 eV for interstitial Te (3+, spin 1/2), 4.34 eV for O on Te (3+, spin 3/2), 4.66 eV for Te on O (3+, spin 1/2), 3.76 eV for O on Mg (2+, spin 1), 2.23 eV for Na on O (+), 4.83 eV for O on Te (2+, spin 1), 6.14 eV for Te on O (2+), 3.30 eV for O on Na (+), 3.92 eV for Te on Mg (+, spin 1/2), 4.30 eV for O on Mg (+, spin 3/2), 6.23 eV for O on Te (+, spin 1/2) and 8.49 eV for Te on O (+, spin 1/2). Where a defect costs more at a greater charge, by these energies it never takes that charge with the Fermi level in the gap. For a lower form of Mg on O (2+) and a lower form of Mg on O (4+) there is only a rough estimate from PBEsol, by which each would pin the Fermi level later. Mg on Na (+) has 6 O at 2.14 to 2.17 Å, where Na had 6 O at 2.30 Å.", "n-type limit: 0.92 eV, counted from the conduction-band bottom into the gap. With the Fermi level there, Na on Mg (−) costs nothing. This is in the growth that favours n-type doping most, with chemical potentials, counted from the elements at 0 K, of −1.63 eV for Na, −3.82 eV for Mg, −0.12 eV for Te and −2.12 eV for O, in equilibrium with solid MgO from the Materials Project, solid Na₂Te from the Materials Project and solid Na₂TeO₃ from the Materials Project.", "In that growth, with the Fermi level at the conduction-band bottom, the formation energies, in the order in which the acceptors would pin it, are −0.92 eV for Na on Mg (−), −0.54 eV for the Na vacancy (−), −0.19 eV for the Mg vacancy (2−), 2.93 eV for Mg on Te (4−), 3.36 eV for Mg on Te (3−, spin 1/2), 5.70 eV for Na on Te (5−), 5.20 eV for Na on Te (4−, spin 1/2), 4.36 eV for O on Na (3−), 9.48 eV for the Te vacancy (6−), 8.31 eV for the Te vacancy (5−, spin 1/2), 7.43 eV for Te on O (4−), 3.83 eV for O on Mg (2−), 16.07 eV for O on Te (8−), 4.12 eV for interstitial O (2−), 12.42 eV for O on Te (6−), 6.57 eV for Te on O (3−, spin 1/2), 11.02 eV for O on Te (5−, spin 1/2), 2.29 eV for the Mg vacancy (−, spin 1/2), 10.10 eV for O on Te (4−, spin 1), 5.36 eV for Te on O (2−), 3.24 eV for O on Na (−), 9.87 eV for O on Te (3−, spin 3/2), 3.98 eV for interstitial O (−, spin 1/2), 5.18 eV for Te on O (−, spin 1/2), 5.18 eV for O on Mg (−, spin 1/2), 5.20 eV for Na on O (−), 12.62 eV for O on Te (2−) and 11.62 eV for O on Te (−, spin 3/2). Where a defect costs more at a greater charge, by these energies it never takes that charge with the Fermi level in the gap. Na on Mg (−) has 6 O at 2.30 Å, where Mg had 6 O at 2.13 to 2.16 Å.", "HSE06 often falls short in a gap this wide. DD-RSH-CAM, a hybrid whose exact exchange follows the crystal's screening in r²SCAN, puts the band edges 7.0 eV apart, by our DFT code and without spin–orbit coupling. In oxides that is often 0.5 eV or more too wide. With its edges in place of HSE06's, the same defects would give an n-type limit of 1.57 eV. That can't be trusted across so large a difference, but the limits from HSE06 are probably too hopeful.", "Interstitial Te (5+), O on Mg (4+), O on Mg (3+), Te on O (8+) and Te on O (7+) are left out, since each doesn't hold that charge here, and takes electrons from the valence band or from distant atoms. O on Na (2−), O on Mg (4−), O on Mg (3−), O on Te (7−), Na on O (3−), Na on O (2−), Mg on O (2−) and Mg on O (−) are left out, since each doesn't hold that charge here, and gives electrons to the conduction band or to distant atoms. Te on Mg (3+) is left out, since it gave no energy, so a limit may in truth lie deeper in the gap. Whether a defect holds a charge was tested only in PBEsol or r²SCAN, so a state that is left out might be held with the Fermi level between r²SCAN's band edge and HSE06's. One of the runs for each of O on Na (3−), O on Mg (4−), O on Te (2−), O on Te (6−), O on Te (8−), Na on O (3−) and Te on O (4−) gave no usable energy, so a cheaper form may have been missed.", "Another form of this crystal is 1 meV per atom lower, so this one may be unstable to a distortion that this supercell can't hold."]}, "run_times": {"this_property": ["Our DFT code, r²SCAN single point (12 atoms, 84 k-points): 12 s on 4 vCPUs (Intel Xeon).", "Our DFT code, HSE06 single point with band energies (12 atoms, 36 k-points, bands at 1 k-point): 48 s on 16 vCPUs (Intel Xeon).", "Our DFT code, r²SCAN single point with band energies (12 atoms, 135 k-points, bands at 4 k-points): 17 s on 4 vCPUs (Intel Xeon).", "Our DFT code, r²SCAN DFPT Γ-point phonons, permittivity and Born charges with their ground state (12 atoms, 84 k-points, further k-points of its own for the field's response): 41 s on 16 vCPUs (Intel Xeon).", "pydefect, finite-size charge corrections, 272 runs: 1 to 4 s each on 4 vCPUs, summing to 9.5 min.", "Our DFT code, r²SCAN DFPT permittivity and Born charges with their ground state (12 atoms, 84 k-points, further k-points of its own for the field's response): 11 s on 16 vCPUs (Intel Xeon).", "Our DFT code, RPA@r²SCAN dielectric matrix at one q-point with its ground state (12 atoms, 5 k-points, 1,230 empty bands, 150 eV screening cutoff): 26 s on 16 vCPUs (Intel Xeon).", "Our DFT code, DD-RSH-CAM single point (12 atoms, 36 k-points): 26 s on 16 vCPUs (Intel Xeon).", "Our DFT code, DD-RSH-CAM's screened stand-in single point with band energies (12 atoms, 36 k-points, bands at 1 k-point): 24 s on 16 vCPUs (AMD EPYC).", "Its runs, timed or not, include those on the perfect crystal, and any on an element, but not those behind its hull of competing phases."]}}